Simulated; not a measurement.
{"formula": "HfCo5B2", "space_group": "Immm", "property": "plasma frequency and Fermi velocity", "method": {"name": "r²SCAN", "program": "The DFT code and BoltzTraP2 26.3.1", "known_error": "In our tests on 28 metals, its plasma frequencies missed the measured ones by 13% in the median and were mostly too high, most of all in the magnets Fe and FeSn, at 1.7 and 2.6 times the measured."}, "notes": ["BoltzTraP2 interpolated the bands from 485 irreducible k-points. The sums over the Fermi surface are at 300 K, without spin–orbit coupling. The plasma frequency is Drude's, unscreened. All electrons are taken to have one mean free path λ, which isn't calculated. Correlations that make electrons heavier are left out.", "These are the figures of the magnetic order that is given, and can change much with that order.", "The remaining notes are on the crystal's structure and ground state.", "r²SCAN puts the magnetic metals Cr, Fe and Co too low in energy beside many of their compounds, so one that has been made can seem unstable, most of all where that element is among its competing phases.", "r²SCAN can give a metal moments that are too large, or that the real one lacks, and can choose the wrong order."], "structure": {"cell": {"a": 3.156, "b": 6.39, "c": 8.307}, "sites": [["Hf", "2a", 0, 0, 0], ["Co", "2d", 0.5, 0, 0.5], ["Co", "8l", 0, 0.1918, 0.3466], ["B", "4j", 0.5, 0, 0.2481]], "relaxed_in": "r²SCAN", "starting_structure": "a calculated one from the Alexandria database"}, "values": {"plasma_frequency_eV": 3.38, "rms_fermi_velocity_1e5_m_per_s": 2.83, "resistivity_times_mean_free_path_1e-16_ohm_m2": 14.2, "lowest_plasma_frequency_eV": 2.93, "highest_plasma_frequency_eV": 3.6, "resistivity_times_mean_free_path_along_best_axis_1e-16_ohm_m2": 12.2, "resistivity_times_mean_free_path_along_worst_axis_1e-16_ohm_m2": 18.3, "spin_polarisation_of_current_percent": 27}, "ground_state": {"method": "r²SCAN", "program": "dft", "energy_above_hull_meV_per_atom": 158, "magnetic_order": "ferromagnetic"}, "notes_on_the_results": {"notes": ["The plasma frequency is 3.60 eV along b, 3.57 along a and 2.93 along c, with a root mean square of 3.38.", "The resistivity times λ is 12.2 × 10⁻¹⁶ Ω m² along b, 13.4 along a and 18.3 along c, with a harmonic mean of 14.2.", "The mean plasma frequency is 2.69 eV for the majority spin and 2.05 eV for the minority spin, which add in squares. In these sums the two spins have 0.17 and 0.40 states per eV and atom, with root-mean-square velocities of 4.10 and 2.06 × 10⁵ m/s. With one relaxation time, the current's spin polarisation is 27%, in favour of the majority spin."]}, "run_times": {"this_property": ["r²SCAN single point with band energies, 3 runs (8 atoms, 1,152 k-points, spin-polarised): from 15 s (bands at 485 k-points) to 56 s (bands at 320 k-points) on 16 vCPUs, summing to 88 s.", "BoltzTraP2, band interpolation and Boltzmann transport, 2 runs (8 atoms, 15 bands): 8 s (154 irreducible k-points) and 8 s (485 irreducible k-points) on 4 vCPUs (AMD EPYC).", "Together these used 25 vCPU-minutes."]}}